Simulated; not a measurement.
{"formula": "Sr2Ni4InSb3", "space_group": "P-4m2", "property": "relaxed structure and formation energy", "method": {"name": "r²SCAN", "program": "dft", "known_error": "On compounds other than oxides and halides in our tests, it missed measured formation enthalpies by 0.06 eV per atom and volumes by 1.6% on average. Its competing phases and elements may have used any of our builds. Put on one zero, their energies agreed within 0.13 meV per atom in nine of ten, but about one magnetic run in fifty ended in another state."}, "notes": ["A learned potential took the relaxation's first steps, and DFT finished it. No distortion of lower symmetry was looked for, except any that an order of spins or orbitals brings, so the crystal may be unstable against one.", "The values with spin–orbit coupling rest on a further run, with no atom moved. All the others leave it out.", "The hull is built from a list of measured and predicted phases of these elements, in the same method. Most of those were relaxed by a learned potential and then loosely by DFT, which in a few left the potential's cell as it was.", "In our tests the cohesive energies of 22 transition metals missed by 0.4 eV per atom on average, and a compound carries its elements' errors in proportion.", "The states at the Fermi level are averaged over about 0.1 eV.", "A label such as Ni1 counts that element's sites, in the structure's order.", "Our list of phases has no other structure of this formula, so none was compared."], "structure": {"cell": {"a": 4.447, "c": 10.356}, "sites": [["Sr", "2g", 0, 0.5, 0.2408], ["Ni", "1a", 0, 0, 0], ["Ni", "1b", 0.5, 0.5, 0], ["Ni", "2g", 0, 0.5, 0.6292], ["In", "1c", 0.5, 0.5, 0.5], ["Sb", "1d", 0, 0, 0.5], ["Sb", "2g", 0, 0.5, 0.8759]], "relaxed_in": "r²SCAN", "before_relaxation": {"source": "a calculated one from the Alexandria database", "space_group": "P-4m2", "cell": {"a": 4.484, "c": 10.423}, "sites": [["Sr", "2g", 0, 0.5, 0.2401], ["Ni", "1a", 0, 0, 0], ["Ni", "1b", 0.5, 0.5, 0], ["Ni", "2g", 0, 0.5, 0.6305], ["In", "1c", 0.5, 0.5, 0.5], ["Sb", "1d", 0, 0, 0.5], ["Sb", "2g", 0, 0.5, 0.8759]]}}, "values": {"formation_energy_eV_per_atom": -0.542, "energy_above_hull_meV_per_atom": 37, "cohesive_energy_eV_per_atom": 3.77, "band_gap_eV": 0.0, "states_at_fermi_level_per_eV_per_atom": 0.57, "unenhanced_sommerfeld_coefficient_mJ_per_K2_per_mol_of_atoms": 1.35, "density_g_per_cm3": 7.22, "volume_Å3_per_atom": 20.48, "magnetic_order": "none", "formation_energy_with_spin_orbit_eV_per_atom": -0.54, "band_gap_with_spin_orbit_eV": 0.0, "states_at_fermi_level_with_spin_orbit_per_eV_per_atom": 0.58, "dimensions_of_bonding": 3, "is_polar": false, "nearest_neighbours_Å": {"Ni–Sb": 2.56, "Ni–In": 2.59, "Sr–Ni": 3.34}, "neighbours": {"Sr": "8 Ni (4 at 3.34 and 4 at 3.42 Å), 6 Sb (4 at 3.37 and 2 at 3.49 Å) and 2 In at 3.49 Å [1 more Sb at 3.78 Å]", "Ni1 and Ni2": "4 Sb at 2.57 Å, 4 Ni at 3.14 Å and 4 Sr at 3.34 Å", "Ni3": "3 Sb (1 at 2.56 and 2 at 2.59 Å), 2 In at 2.59 Å and 4 Sr at 3.42 Å", "In": "4 Ni at 2.59 Å, 4 Sb at 3.14 Å and 4 Sr at 3.49 Å [distorted cuboctahedron]", "Sb1": "4 Ni at 2.59 Å, 4 In at 3.14 Å and 4 Sr at 3.49 Å [distorted cuboctahedron]", "Sb2": "5 Ni (1 at 2.56 and 4 at 2.57 Å) and 4 Sr at 3.37 Å [1 more Sr at 3.78 Å]"}, "lowest_mixture_of_other_formulas": [{"formula": "Ni12In3Sb7", "space_group": "P1", "share_of_atoms": 0.412, "formation_energy_eV_per_atom": -0.235, "structure_is_from": "our own calculations"}, {"formula": "Sr11InSb9", "space_group": "Iba2", "share_of_atoms": 0.382, "formation_energy_eV_per_atom": -1.223, "structure_is_from": "the Materials Project"}, {"formula": "Ni", "share_of_atoms": 0.144}, {"formula": "Ni6In5Sb", "space_group": "P-6m2", "share_of_atoms": 0.061, "formation_energy_eV_per_atom": -0.24, "structure_is_from": "our own calculations"}], "energy_above_that_mixture_meV_per_atom": 37}, "notes_on_the_results": {"notes": ["The formation energy is relative to fcc Sr (ferromagnetic in r²SCAN, unlike the real metal; the moments lower that metal by about 8 meV per Sr atom), ferromagnetic fcc Ni, tetragonal In and rhombohedral Sb.", "No lower state came from starting with parallel or opposed spins."]}, "run_times": {"relaxation_and_ground_state": ["The learned potential PET-OMat, first guess at the structure, which DFT may not use (10 atoms): 7 s on 4 vCPUs (Intel Xeon).", "r²SCAN single point, 9 runs (10 atoms): from 17 s (75 k-points, spin-polarised) to 43 s (192 k-points, spin-polarised, light settings) on 4 vCPUs, summing to 4.2 min.", "r²SCAN single point, 3 runs (20 atoms, spin-polarised, light settings): from 26 s (96 k-points) to 54 s (128 k-points) on 16 vCPUs (AMD EPYC), summing to 1.9 min.", "r²SCAN relaxation (10 atoms, 196 k-points, 4 steps): 12 s on 16 vCPUs (AMD EPYC).", "r²SCAN single point with band energies (10 atoms, 256 k-points, bands at 121 k-points): 16 s on 16 vCPUs (AMD EPYC).", "r²SCAN single point with density of states (10 atoms, 147 k-points, 1,176-point k-mesh for the density of states): 17 s on 16 vCPUs (AMD EPYC).", "r²SCAN+SOC single point with density of states (10 atoms, 147 k-points, 1,176-point k-mesh for the density of states): 52 s on 16 vCPUs (AMD EPYC).", "Together these used 75 vCPU-minutes."]}}